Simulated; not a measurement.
{"molecule": "PH3", "what": "The cross section and rate for the ionisation of phosphine by electrons, with its polarisability, in the gas", "formula": "H3P", "about": "Each species is calculated as one molecule in vacuum, in its lowest form found. Molecules are chosen to fill series, and some have never been made.", "series": ["The ions of MH3, in the gas", "The ions of PH2X, in the gas", "The ions of PX3, in the gas", "The ions of PHₙ, in the gas", "The ions of PH₃₋ₙMeₙ, in the gas", "The ions of PH₃₋ₙEtₙ, in the gas", "The ions of PH₃₋ₙ(iPr)ₙ, in the gas", "The ions of PH₃₋ₙ(CF3)ₙ, in the gas", "The ions of PH₃₋ₙ(vinyl)ₙ, in the gas", "The ions of PH₃₋ₙ(SiH3)ₙ, in the gas", "The ions of PH₃₋ₙFₙ, in the gas", "The ions of PH₃₋ₙClₙ, in the gas", "The ions of PH₃₋ₙBrₙ, in the gas", "The ions of PH₃₋ₙIₙ, in the gas", "The ions of PH₃₋ₙ(NCO)ₙ, in the gas", "The ions of PH₃₋ₙ(NH2)ₙ, in the gas", "The ions of PH₃₋ₙ(NHMe)ₙ, in the gas", "The ions of PH₃₋ₙ(NMe2)ₙ, in the gas", "The ions of PH₃₋ₙ(NEtMe)ₙ, in the gas", "The ions of PH₃₋ₙ(NEt2)ₙ, in the gas", "The ions of PH₃₋ₙ(OH)ₙ, in the gas", "The ions of PH₃₋ₙ(OMe)ₙ, in the gas", "The ions of PH₃₋ₙ(OEt)ₙ, in the gas", "The ions of PH₃₋ₙ(OiPr)ₙ, in the gas", "The ions of PH₃₋ₙ(SH)ₙ, in the gas", "The ions of PH₃₋ₙ(SMe)ₙ, in the gas"], "method": {"structure": "The lowest form found of the neutral, a singlet, from starts that the learned potential OrbMol-v2 proposed. It was relaxed in ωB97X-D3(BJ), in PySCF.", "cross_section": "The binary-encounter-Bethe (BEB) model of Kim and Rudd (Phys. Rev. A 50, 3954), a formula with no fitted constant, on the binding and kinetic energies of Hartree–Fock orbitals from PySCF 2.15.1. Those are in def2-TZVP. The level with the largest share (96%) of the orbital that ωB97X-D3(BJ)'s ion lacks is moved to ωB97M-V's vertical ionisation energy, as is any that lies above that, and the others keep Hartree–Fock's energies, which are often too deep. The rates depend strongly on those levels, so they're rougher than the peak. It's the total over all the ions that a collision gives, but leaves out excitation followed by autoionisation. Orbitals of like energies are listed together. Atoms beyond Ne have that basis uncontracted, and SBKJC core potentials, after Huo and Kim (Chem. Phys. Lett. 319, 576). Ionisation from those cores is left out.", "on_G₀W₀'s_levels": "The same sum, on ωB97X-D3(BJ)'s orbitals in that basis, with their binding energies from PySCF's G₀W₀ (density-fitted, by analytic continuation), and with no level moved. Each estimates a band of the photoelectron spectrum, without spin–orbit coupling, though beyond about 20 eV a real band often breaks up into satellites. Levels that DFT puts deeper than 40 eV only keep DFT's energies, and are marked so. A level's make-up is Löwdin's, in the free atoms' orbitals.", "dipole_and_polarisability": "ωB97M-V without its VV10 term, in PySCF, with all electrons in x2c-TZVPPall and diffuse functions. The polarisability is the electronic part alone, from the dipole in small static fields."}, "checks_against_measurements": ["On 13 measured peak cross sections of main-group molecules (etchants, CO2 and halides of Si, Ga, Ge and Sn), BEB on Hartree–Fock's levels is off by a mean of 1.54 Å² (20.6%), and it misses the limits that were set beforehand (20% in values, 50% in their differences, and 85% of those with the right sign). Its mean signed error is -9.8%, and its largest is 3.71 Å². Its differences between related molecules are 38% off, and 10 of the 11 that are clearly not zero have the right sign. On those 13, BEB on G₀W₀'s levels is off by 22.7%, and misses the limits too. On 7 more (alcohols, oxides of nitrogen and C2H2), which are too few to judge, the two are off by 12.5% and 20.6%, or 16.1% and 19.5% with a rough value for SiMe4.", "The rates, and the cross sections away from the peak, aren't checked.", "On 240 measured photoelectron bands up to 20 eV, of 50 small closed-shell molecules with no metal (matched in order), G₀W₀ is off by a mean of 0.24 eV (1.6%) and at most 1.0 eV, which passes the limit of 3% that was set beforehand. On 58 measured first bands of closed shells, many with heavy atoms, G₀W₀ is off by a mean of 0.15 eV (1.3%) and at most 0.5 eV, which passes the limit of 3% that was set beforehand. Radicals' aren't checked.", "On 16 measured polarisabilities (of hydrides, halides, three metallocenes and OsO4), ωB97M-V is off by a mean of 0.31 Å³ (3.6%), which passes the limit of 6% that was set beforehand, as do its trends. Its mean signed error is -2.2%, and its largest is 0.93 Å³. Its differences between related molecules are 11% off, and 23 of the 23 that are clearly not zero have the right sign."], "vertical_ionisation_energy_eV": {"ωB97M-V": 10.55, "PBE0-D3(BJ)": 10.45, "r²SCAN-D4": 10.41, "B2GP-PLYP-D3(BJ)": 10.44, "CCSD(T)": 10.56}, "Hartree–Fock_orbitals_[binding_eV,kinetic_eV,electrons]": [[10.5, 14.1, 2, "moved to the ionisation energy"], [14.2, 16.5, 4], [23.3, 10.0, 2]], "BEB_cross_section_Å²": {"12 eV": 0.253, "15 eV": 0.863, "20 eV": 2.17, "30 eV": 3.76, "50 eV": 4.79, "70 eV": 4.82, "100 eV": 4.47, "200 eV": 3.3, "500 eV": 1.83, "1000 eV": 1.08}, "its_peak": {"eV": 60, "Å²": 4.86}, "BEB_rate_coefficient_for_Maxwellian_electrons_m³_per_s": {"kT = 2 eV": {"value": 1.4e-16, "with_the_methods'_highest_and_lowest_ionisation_energies": [1.4e-16, 1.5e-16]}, "kT = 3 eV": {"value": 1.2e-15, "with_the_methods'_highest_and_lowest_ionisation_energies": [1.2e-15, 1.2e-15]}, "kT = 5 eV": {"value": 7.6e-15, "with_the_methods'_highest_and_lowest_ionisation_energies": [7.6e-15, 7.8e-15]}, "kT = 10 eV": {"value": 3.8e-14, "with_the_methods'_highest_and_lowest_ionisation_energies": [3.8e-14, 3.9e-14]}}, "on_G₀W₀'s_levels": {"G₀W₀_levels_[binding_eV,kinetic_eV,electrons,make-up]": [[10.6, 14.3, 2, "75% P 3p"], [13.9, 16.5, 4, "52% H 1s, 45% P 3p"], [21.0, 10.1, 2, "57% P 3s, 39% H 1s"]], "BEB_cross_section_Å²": {"12 eV": 0.243, "15 eV": 0.915, "20 eV": 2.26, "30 eV": 3.97, "50 eV": 5.01, "70 eV": 5.03, "100 eV": 4.65, "200 eV": 3.42, "500 eV": 1.89, "1000 eV": 1.12}, "its_peak": {"eV": 60, "Å²": 5.08}, "BEB_rate_coefficient_for_Maxwellian_electrons_m³_per_s": {"kT = 2 eV": 1.4e-16, "kT = 3 eV": 1.2e-15, "kT = 5 eV": 7.9e-15, "kT = 10 eV": 4e-14}, "agreement": "Its first level, at 10.59 eV, is within 1% of ωB97M-V's vertical ionisation energy. Its peak is 5% above that on Hartree–Fock's levels, and its rate at kT = 3 eV is 3% above theirs."}, "in_ωB97M-V": {"dipole_moment_D": 0.53, "mean_polarisability_Å³": 4.53}, "atoms_in_ωB97X-D3(BJ)_Å": "P 0.000 0.000 0.000; H 1.232 -0.598 -0.362; H 0.570 1.283 0.187; H 0.122 -0.357 1.365", "run_times": ["ωB97X-D3(BJ) relaxations of a neutral species, with its vibrations, and its single points in four functionals and with spin–orbit coupling, and its ions at that structure, its Hartree–Fock orbitals and its dipole in small fields, in PySCF (4 atoms): 26 s on 4 vCPUs (AMD EPYC).", "ωB97X-D3(BJ) single points of a neutral and its cation, with the neutral's Hartree–Fock orbitals and G0W0 levels, in PySCF (4 atoms): 10 s on 4 vCPUs (AMD EPYC)."]}